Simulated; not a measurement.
{"formula": "K6CoF8", "space_group": "R-3m", "property": "magnetic ground state among collinear orders", "method": {"name": "r²SCAN+U (U = 2.3 eV on Co)", "program": "dft", "known_error": "On oxides and halides with a U in our tests, it told rightly whether a magnet has a net moment or is an antiferromagnet in 158 of 184, missed measured ordered moments by 0.3 μB on average, and gave an order to 10 of 11 that really have none. Its competing phases and elements may have used any of our builds. Put on one zero, their energies agreed within 0.13 meV per atom in nine of ten, but about one magnetic run in fifty ended in another state."}, "notes": ["The moments are spins alone, and a site's is that within a sphere whose radius is about 0.4 of its atom's shortest bond.", "In our tests on five chlorides and bromides, the gap in r²SCAN with a U was up to 1.5 eV too narrow. We have tested no fluoride, whose gap may be several eV too narrow.", "With a U, an order of the d orbitals can distort a crystal far more than it really does."], "caution": "Some of these results are doubtful; see the notes after them.", "structure": {"cell": {"a": 7.375, "c": 17.991}, "sites": [["K", "9d", 0.5, 0, 0.5], ["K", "9e", 0.5, 0, 0], ["Co", "3a", 0, 0, 0], ["F", "6c", 0, 0, 0.2498], ["F", "18h", 0.1338, 0.8662, 0.0666]], "relaxed_in": "r²SCAN+U (U = 2.3 eV on Co)", "starting_structure": "a calculated one, made by putting other elements into a structure from the Materials Project or the Crystallography Open Database and relaxing it with the learned potential PET-OMat"}, "values": {"magnetic_order": "ferromagnetic", "kind_of_order_is_decided_in_this_method": false, "net_moment_μB_per_formula_unit": 3.0, "magnetisation_T": 0.12, "site_moments_μB": {"Co": 2.67}}, "ground_state": {"method": "r²SCAN+U", "program": "dft", "energy_above_hull_meV_per_atom": 26}, "notes_on_the_results": {"notes": ["The crystal's structure is within 0.1 Å of space group Fm-3m.", "The crystal's relaxation began in space group Fm-3m with 15 atoms in the primitive cell, and didn't keep that symmetry.", "The magnetic order is undecided, since the lowest states are too close to rank with confidence. One of them has opposed spins and no net moment, and the values are for another. The spins lie 7.4 Å or more apart and hardly couple, so they would be paramagnetic at all but the lowest temperatures.", "This is the lowest state found from five collinear starts. With the full k-points, and relaxed only where that promised a gain, the best other state, in which the share of Co–Co pairs that are opposed is 2/3 at 7.35 Å, lies within 0.1 meV per Co of it.", "The electrons with a U may settle in several states, and this is the lowest that a search found in this cell. The orbitals with a U have less symmetry than the starting structure, and the atoms were free to follow. A run that starts from free atoms' orbitals, with high parallel spins, ends instead in a metal. That lies 86 meV per atom above the lowest state that a search of the orbitals finds, with both on a starting guess that a learned potential had relaxed and DFT hadn't."]}}